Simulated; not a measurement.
{"formula": "Ru2TaGa", "space_group": "Fm-3m", "property": "plasma frequency and Fermi velocity", "method": {"name": "r²SCAN", "program": "The DFT code and BoltzTraP2 26.3.1", "known_error": "In our tests on 28 metals, its plasma frequencies missed the measured ones by 13% in the median and were mostly too high, most of all in the magnets Fe and FeSn, at 1.7 and 2.6 times the measured."}, "caution": "Some of these results are doubtful; see the notes after them.", "values": {"plasma_frequency_eV": null, "rms_fermi_velocity_1e5_m_per_s": null, "resistivity_times_mean_free_path_1e-16_ohm_m2": null}, "structure": {"cell": {"a": 6.15}, "sites": [["Ru", "8c", 0.25, 0.25, 0.25], ["Ta", "4a", 0, 0, 0], ["Ga", "4b", 0.5, 0.5, 0.5]], "relaxed_in": "r²SCAN", "starting_structure": "a calculated one from the Open Quantum Materials Database"}, "ground_state": {"method": "r²SCAN", "program": "dft", "energy_above_hull_meV_per_atom": 0, "magnetic_order": "none"}, "notes_on_the_results": {"notes": ["BoltzTraP2 interpolated the bands from 1903 irreducible k-points. The sums over the Fermi surface are at 300 K, without spin–orbit coupling. The plasma frequency is Drude's, unscreened. All electrons are taken to have one mean free path λ, which isn't calculated. Correlations that make electrons heavier are left out. The figures below failed a check, so they are only a guide, and aren't given as values.", "The plasma frequency is 0.55 eV in all directions. The root-mean-square velocity is 3.31 × 10⁵ m/s. On their own k-mesh, these sums have 0.016 states per eV and atom at the Fermi level.", "The resistivity times λ is 563 × 10⁻¹⁶ Ω m² in all directions.", "With under 0.02 states per eV and atom at the Fermi level the sums are unsure, since the k-meshes may miss or misjudge such small pockets of carriers.", "The remaining notes are on the crystal's structure and ground state.", "The ground state's bands, in r²SCAN, touch or overlap only slightly, and that functional can close a real gap."]}, "run_times": {"this_property": ["r²SCAN single point with band energies, 8 runs (4 atoms, 9×9×9 k-mesh): from 8 s (bands at 120 k-points) to 14 s (bands at 752 k-points) on 4 vCPUs (AMD EPYC), summing to 79 s.", "r²SCAN single point with band energies (4 atoms, 9×9×9 k-mesh, bands at 1,903 k-points): 12 s on 16 vCPUs (AMD EPYC).", "BoltzTraP2, band interpolation and Boltzmann transport, 5 runs (4 atoms, 5 bands): from 4 s (56 irreducible k-points) to 50 s (1,903 irreducible k-points) on 4 vCPUs (Intel Xeon), summing to 83 s.", "Together these used 14 vCPU-minutes."]}}